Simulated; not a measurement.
{"formula": "MoS2", "space_group": "P6_3/mmc", "property": "a dopant's or impurity's charge states, levels and formation energy", "of": {"defect": "Be on Mo's site"}, "series": ["Guests on Mo's site in MoS2 (P6_3/mmc)", "Be on Mo's site in different crystals"], "results": {"r²SCAN+rVV10": {"method": {"name": "r²SCAN+rVV10 supercell at one k-point, searched from several starting structures in PBEsol, corrected for its size, and set against HSE06's band edges, with the energies of the states that are stable or nearly so from a larger supercell of 114 atoms at four k-points", "program": "VASP 6.6.1 for the supercells and the alignment of the band edges, and our DFT code for the host's permittivities, gap in HSE06 and competing phases, with our own scripts for the search, the relaxations and the size correction", "known_error": "As it's run here, against 16 measured levels of s and p elements on a site (12 in Si or Ge), this method was 0.09 eV off on average, or 7% of the gap (34% at worst), where guessing mid-gap is 31% off. That passed our mark. It gave no value for 2 more. The tests of the method as it's run here weren't blind: the calculation, and our rules for which values count, were refined after results on those cases had been seen, though nothing was fitted to them. Formation energies were checked only for 8 interstitial 3d metals in Si, and were 0.43 eV (16%) from measured ones on average, and mostly too low.", "formation_energies": "They are VASP's, all lowered by 0.01 eV, which is our DFT code's difference from it on single points at a charge of −1, each with its own elements. That is because VASP's PAW files here are lighter."}, "values": {"host_band_gap_in_HSE06_eV": 1.48, "stable_charges": [1, 0, -1, -2, -3], "transition_levels": [{"charges": "+1/0", "above_valence_band_eV": 0.0, "below_conduction_band_eV": 1.48}, {"charges": "0/-1", "above_valence_band_eV": 0.42, "below_conduction_band_eV": 1.06}, {"charges": "-1/-2", "above_valence_band_eV": 0.88, "below_conduction_band_eV": 0.59}, {"charges": "-2/-3", "above_valence_band_eV": 1.27, "below_conduction_band_eV": 0.2}], "formation_energy_with_fermi_level_at_valence_band_top_eV": {"+2": 4.89, "+1": 4.25, "0": 4.25, "-1": 4.67, "-2": 5.55, "-3": 6.83, "-4": 8.61}, "formation_energy_with_fermi_level_in_mid_gap_eV": 3.93, "growth_for_these_energies": {"favours_the_defect": "most", "chemical_potentials_from_elements_at_0_K_eV": {"Be": -2.47, "Mo": -2.97}, "in_equilibrium_with": ["elemental S", "solid BeS from the Materials Project"]}, "unpaired_electrons": {"+1": 1, "0": null, "-1": null, "-2": null, "-3": 1}, "capture_of_a_carrier": {"charge_before": -2, "captures": "hole", "zero_phonon_line_eV": 0.88, "relaxation_energy_eV": 0.06, "mean_phonon_energy_meV": null, "huang_rhys_factor": null, "classical_barrier_to_nonradiative_capture_eV": null, "emission_peak_if_radiative_eV": 0.82, "emission_width_at_300_K_eV": 0.13}, "further_charges_may_be_stable": true}, "bader_charges": {"method": "Bader's partition of r²SCAN+rVV10's density in our DFT code, on VASP's structures and spins, in units of e. They are usually much smaller than formal charges.", "by_the_cell's_charge": {"+1": {"guest": 1.68, "atom_that_it_replaces": 1.32, "nearest_neighbours": [{"element": "S", "count": 3, "mean_charge": -0.97, "in_the_perfect_crystal": -0.66}]}, "0": {"guest": 1.67, "atom_that_it_replaces": 1.32, "nearest_neighbours": [{"element": "S", "count": 4, "mean_charge": -0.9, "in_the_perfect_crystal": -0.66}]}, "−1": {"guest": 1.67, "atom_that_it_replaces": 1.32, "nearest_neighbours": [{"element": "S", "count": 4, "mean_charge": -0.93, "in_the_perfect_crystal": -0.66}]}, "−2": {"guest": 1.67, "atom_that_it_replaces": 1.32, "nearest_neighbours": [{"element": "S", "count": 4, "mean_charge": -0.96, "in_the_perfect_crystal": -0.66}]}, "−3": {"guest": 1.68, "atom_that_it_replaces": 1.32, "nearest_neighbours": [{"element": "S", "count": 4, "mean_charge": -0.98, "in_the_perfect_crystal": -0.66}]}}}, "second_code": {"method": "Our DFT code repeated the stable states in r²SCAN+rVV10 as single points on VASP's structures and spins, with its own PAW files and its own energies of the elements. It then searched each for a lower electronic state, with the spin free and the atoms held. The structures, the band edges, any change in a larger supercell and any hydrogen-like estimate are taken from the first calculation, so those aren't checked.", "levels_above_valence_band": {"(+1/0)": {"VASP_eV": 0.0, "dft_eV": -0.01, "difference_as_percent_of_the_gap": -0.7}, "(0/−1)": {"VASP_eV": 0.42, "dft_eV": 0.41, "difference_as_percent_of_the_gap": -0.5}, "(−1/−2)": {"VASP_eV": 0.88, "dft_eV": 0.86, "difference_as_percent_of_the_gap": -1.4}, "(−2/−3)": {"VASP_eV": 1.27, "dft_eV": 1.25, "difference_as_percent_of_the_gap": -1.8}}, "formation_energy_from_the_elements_in_mid_gap": {"VASP_eV": 4.45, "dft_eV": 4.43, "difference_as_percent": -0.3}, "search_by_charge": {"+1": "It found no state more than 0.05 eV lower.", "0": "It found no state more than 0.05 eV lower.", "−1": "It found no state more than 0.05 eV lower.", "−2": "It found no state more than 0.05 eV lower.", "−3": "It found no state more than 0.05 eV lower."}}}, "HSE06": {"method": {"name": "HSE06 supercell at one k-point, with the atoms relaxed from where r²SCAN+rVV10 left them after a search in PBEsol, and corrected for its size, with r²SCAN+rVV10's changes of energy in a larger supercell of 114 atoms at four k-points", "program": "Our DFT code, after the semilocal runs in VASP 6.6.1, with our own scripts for the search, the relaxations and the size correction", "known_error": "As it's run here, against 18 measured levels of s and p elements on a site (13 in Si or Ge), this method was 0.08 eV off on average, or 9% of the gap (36% at worst), and mostly too high, where guessing mid-gap is 32% off. That passed our mark. The tests of the method as it's run here weren't blind: the calculation, and our rules for which values count, were refined after results on those cases had been seen, though nothing was fitted to them."}, "values": {"host_band_gap_eV": 1.35, "stable_charges": [0, -1, -2, -3], "transition_levels": [{"charges": "0/-1", "above_valence_band_eV": 0.28, "below_conduction_band_eV": 1.06}, {"charges": "-1/-2", "above_valence_band_eV": 0.7, "below_conduction_band_eV": 0.65}, {"charges": "-2/-3", "above_valence_band_eV": 1.12, "below_conduction_band_eV": 0.22}], "capture_of_a_carrier": {"charge_before": -2, "captures": "hole", "zero_phonon_line_eV": 0.7, "relaxation_energy_eV": 0.04, "mean_phonon_energy_meV": null, "huang_rhys_factor": null, "classical_barrier_to_nonradiative_capture_eV": null, "emission_peak_if_radiative_eV": 0.66, "emission_width_at_300_K_eV": 0.11}}}, "DD-RSH-CAM": {"method": {"name": "DD-RSH-CAM supercell at one k-point, with the atoms relaxed from where r²SCAN+rVV10 left them after a search in PBEsol, and also from where the other hybrid did, and corrected for its size, with r²SCAN+rVV10's changes of energy in a larger supercell of 114 atoms at four k-points", "program": "Our DFT code, after the semilocal runs in VASP 6.6.1, with our own scripts for the search, the relaxations and the size correction", "known_error": "As it's run here, against 16 measured levels of s and p elements on a site (13 in Si or Ge), this method was 0.10 eV off on average, or 10% of the gap (42% at worst), and mostly too high, where guessing mid-gap is 31% off. That passed our mark. It gave no value for 2 more. The tests of the method as it's run here weren't blind: the calculation, and our rules for which values count, were refined after results on those cases had been seen, though nothing was fitted to them."}, "values": {"host_band_gap_eV": 1.38, "stable_charges": [0, -1, -2, -3], "transition_levels": [{"charges": "0/-1", "above_valence_band_eV": 0.31, "below_conduction_band_eV": 1.07}, {"charges": "-1/-2", "above_valence_band_eV": 0.72, "below_conduction_band_eV": 0.66}, {"charges": "-2/-3", "above_valence_band_eV": 1.15, "below_conduction_band_eV": 0.23}], "capture_of_a_carrier": {"charge_before": -2, "captures": "hole", "zero_phonon_line_eV": 0.72, "relaxation_energy_eV": 0.04, "mean_phonon_energy_meV": null, "huang_rhys_factor": null, "classical_barrier_to_nonradiative_capture_eV": null, "emission_peak_if_radiative_eV": 0.68, "emission_width_at_300_K_eV": 0.1}}}}, "agreement": "The functionals r²SCAN+rVV10, HSE06 and DD-RSH-CAM agree that this defect can turn negative (an acceptor level), but not on whether it can also turn positive (a donor level): in r²SCAN+rVV10 it is stable at a charge of +1, 0, −1, −2 and −3; in HSE06 and DD-RSH-CAM at 0, −1, −2 and −3. A level counts here however deep it is, and needn't dope the crystal. Further charges may be stable in r²SCAN+rVV10. Of the levels that can be compared, (0/−1) differs most: r²SCAN+rVV10, HSE06 and DD-RSH-CAM put it 28%, 21% and 22% of the way up their gaps, and differ by 7% of the gap. These results aren't independent: the hybrids start from r²SCAN+rVV10's structures and spins, or from each other's, and try no other charge, and r²SCAN+rVV10 takes HSE06's band edges.", "formation_energy_from_the_elements_in_mid_gap": {"about": "The guest comes from its element at 0 K, and any atom that it replaces returns to its own, so no compound limits their chemical potentials. The Fermi level is in the middle of HSE06's gap, and each method has its own lowest charge there. The elements have r²SCAN's structures and magnetic orders in each method, but for weak moments and moves worth under 0.05 eV, and any change that r²SCAN found in a larger supercell is added in each. Unless it's noted otherwise, the r²SCAN and rev-vdW-DF2 values are VASP's, shifted by our DFT code's difference from it on single points in r²SCAN. The HSE06 value comes from the same code and supercells as its levels, with no dispersion forces. The rev-vdW-DF2 value comes from single points in VASP on r²SCAN's structures and spins, at each charge within 0.5 eV of the lowest in r²SCAN. HSE06's and rev-vdW-DF2's formation energies haven't been checked against measurements. HSE06's value rests on elemental Mo, and a hybrid is poorly suited to a metal with partly filled d bands.", "r²SCAN+rVV10": {"program": "VASP, shifted towards our DFT code", "charge": -1, "energy_eV": 4.43}, "HSE06": {"program": "our DFT code", "charge": -1, "energy_eV": 4.66, "by_charge_with_fermi_level_at_valence_band_top_eV": {"0": 5.05, "−1": 5.33, "−2": 6.03, "−3": 7.16}}, "rev-vdW-DF2": {"program": "VASP, shifted towards our DFT code", "charge": -1, "energy_eV": 4.21}, "agreement": {"on_the_sign": "they agree", "spread_eV": 0.45, "spread_as_percent_of_the_mean_size": 10}}, "explaining_quantities": {"about": "These are for the first supercell, and the charges that came out stable, except those whose energy is only an estimate. Each functional relaxes from the last one's structure, and stops once it's predicted to gain under 8 meV more (16 in r²SCAN, after its first step), so distances may be a few hundredths of an Å off its own minimum, or still the last one's. One k-point can split bonds that should be equal, by as much as 6% for a soft centre in a narrow gap, and so a splitting of that size doesn't show a real distortion. A guest's move off its site may be false too. Orbitals are Kohn–Sham ones at the supercell's one k-point, which misses the band edges, and count from that functional's own valence-band top with no correction for the cell's charge, so they aren't transition levels. The nearest atoms needn't all be bonded.", "host_band_edges_on_r²SCAN+rVV10's_structure_with_the_mean_potentials_aligned": {"r²SCAN+rVV10": {"valence_band_top_eV": 0.0, "conduction_band_bottom_eV": 1.02}, "HSE06": {"valence_band_top_eV": -0.29, "conduction_band_bottom_eV": 1.19}}, "host_static_permittivity_in_r²SCAN_principal_values": [5.8, 14.8, 14.8], "r²SCAN+rVV10": {"moments_and_shares": "within VASP's atomic spheres", "nearest_atoms_of_the_replaced_atom_Å": {"S": [2.4, 2.4, 2.4, 2.4, 2.4, 2.41]}, "by_charge": {"+1": {"nearest_atoms_Å": {"S": [2.0, 2.0, 2.03, 3.22, 3.26, 3.38]}, "guest_off_its_site_Å": 1.21, "largest_move_of_a_host_atom_Å": 0.18, "the_cell's_moment_μB": 1, "moment_on_the_guest_μB": 0.0, "highest_filled_orbital": {"eV": -0.42, "percent_on_the_guest": 0}, "lowest_empty_orbital": {"eV": -0.21, "percent_on_the_guest": 0}}, "0": {"is_settled": false, "no_atom_moved_in_this_functional": true, "nearest_atoms_Å": {"S": [2.03, 2.11, 2.12, 2.21], "Mo": [3.0, 3.01]}, "guest_off_its_site_Å": 0.81, "largest_move_of_a_host_atom_Å": 0.57, "the_cell's_moment_μB": 2, "moment_on_the_guest_μB": 0.0, "highest_filled_orbital": {"eV": -0.29, "percent_on_the_guest": 0}, "lowest_empty_orbital": {"eV": 0.03, "percent_on_the_guest": 0}}, "-1": {"is_settled": false, "no_atom_moved_in_this_functional": true, "nearest_atoms_Å": {"S": [2.03, 2.11, 2.11, 2.19], "Mo": [3.02, 3.02]}, "guest_off_its_site_Å": 0.81, "largest_move_of_a_host_atom_Å": 0.61, "the_cell's_moment_μB": 1, "moment_on_the_guest_μB": 0.0, "highest_filled_orbital": {"eV": 0.17, "percent_on_the_guest": 0}, "lowest_empty_orbital": {"eV": 0.52, "percent_on_the_guest": 0}}, "-2": {"is_settled": false, "no_atom_moved_in_this_functional": true, "nearest_atoms_Å": {"S": [2.04, 2.11, 2.11, 2.19], "Mo": [3.02, 3.02]}, "guest_off_its_site_Å": 0.74, "largest_move_of_a_host_atom_Å": 0.55, "the_cell's_moment_μB": 2, "moment_on_the_guest_μB": 0.01, "highest_filled_orbital": {"eV": 0.61, "percent_on_the_guest": 1}, "lowest_empty_orbital": {"eV": 0.87, "percent_on_the_guest": 0}}, "-3": {"no_atom_moved_in_this_functional": true, "nearest_atoms_Å": {"S": [2.06, 2.1, 2.12, 2.17], "Mo": [3.0, 3.03]}, "guest_off_its_site_Å": 0.67, "largest_move_of_a_host_atom_Å": 0.51, "the_cell's_moment_μB": 1, "moment_on_the_guest_μB": 0.01, "highest_filled_orbital": {"eV": 0.9, "percent_on_the_guest": 1}, "lowest_empty_orbital": {"eV": 1.12, "percent_on_the_guest": 0}}}}, "HSE06": {"moments_and_shares": "Hirshfeld's and Voronoi's, in our DFT code", "nearest_atoms_of_the_replaced_atom_Å": {"S": [2.39, 2.39, 2.39, 2.39, 2.39, 2.39]}, "by_charge": {"0": {"nearest_atoms_Å": {"S": [2.02, 2.11, 2.11, 2.21], "Mo": [3.01, 3.02]}, "guest_off_its_site_Å": 0.8, "largest_move_of_a_host_atom_Å": 0.57, "the_cell's_moment_μB": 2, "moment_on_the_guest_μB": 0.03, "highest_filled_orbital": {"eV": -0.44, "percent_on_the_guest": 1}, "lowest_empty_orbital": {"eV": 0.43, "percent_on_the_guest": 2}}, "-1": {"nearest_atoms_Å": {"S": [2.02, 2.1, 2.1, 2.18], "Mo": [3.03, 3.03]}, "guest_off_its_site_Å": 0.8, "largest_move_of_a_host_atom_Å": 0.61, "the_cell's_moment_μB": 1, "moment_on_the_guest_μB": 0.01, "highest_filled_orbital": {"eV": 0.1, "percent_on_the_guest": 2}, "lowest_empty_orbital": {"eV": 0.96, "percent_on_the_guest": 2}}, "-2": {"nearest_atoms_Å": {"S": [2.03, 2.1, 2.11, 2.19], "Mo": [3.02, 3.03]}, "guest_off_its_site_Å": 0.74, "largest_move_of_a_host_atom_Å": 0.53, "the_cell's_moment_μB": 2, "moment_on_the_guest_μB": 0.02, "highest_filled_orbital": {"eV": 0.63, "percent_on_the_guest": 2}, "lowest_empty_orbital": {"eV": 1.45, "percent_on_the_guest": 2}}, "-3": {"nearest_atoms_Å": {"S": [2.05, 2.1, 2.11, 2.15], "Mo": [3.01, 3.03]}, "guest_off_its_site_Å": 0.67, "largest_move_of_a_host_atom_Å": 0.52, "the_cell's_moment_μB": 1, "moment_on_the_guest_μB": 0.01, "highest_filled_orbital": {"eV": 1.04, "percent_on_the_guest": 3}, "lowest_empty_orbital": {"eV": 1.42, "percent_on_the_guest": 0}}}}, "DD-RSH-CAM": {"moments_and_shares": "Hirshfeld's and Voronoi's, in our DFT code", "nearest_atoms_of_the_replaced_atom_Å": {"S": [2.39, 2.39, 2.39, 2.39, 2.39, 2.39]}, "by_charge": {"0": {"nearest_atoms_Å": {"S": [2.02, 2.11, 2.11, 2.21], "Mo": [3.01, 3.02]}, "guest_off_its_site_Å": 0.8, "largest_move_of_a_host_atom_Å": 0.57, "the_cell's_moment_μB": 2, "moment_on_the_guest_μB": 0.03, "highest_filled_orbital": {"eV": -0.41, "percent_on_the_guest": 1}, "lowest_empty_orbital": {"eV": 0.46, "percent_on_the_guest": 2}}, "-1": {"nearest_atoms_Å": {"S": [2.02, 2.1, 2.1, 2.18], "Mo": [3.03, 3.03]}, "guest_off_its_site_Å": 0.81, "largest_move_of_a_host_atom_Å": 0.61, "the_cell's_moment_μB": 1, "moment_on_the_guest_μB": 0.01, "highest_filled_orbital": {"eV": 0.1, "percent_on_the_guest": 2}, "lowest_empty_orbital": {"eV": 0.96, "percent_on_the_guest": 2}}, "-2": {"nearest_atoms_Å": {"S": [2.03, 2.1, 2.11, 2.19], "Mo": [3.01, 3.02]}, "guest_off_its_site_Å": 0.74, "largest_move_of_a_host_atom_Å": 0.54, "the_cell's_moment_μB": 2, "moment_on_the_guest_μB": 0.02, "highest_filled_orbital": {"eV": 0.61, "percent_on_the_guest": 2}, "lowest_empty_orbital": {"eV": 1.44, "percent_on_the_guest": 2}}, "-3": {"nearest_atoms_Å": {"S": [2.05, 2.1, 2.11, 2.15], "Mo": [3.01, 3.03]}, "guest_off_its_site_Å": 0.68, "largest_move_of_a_host_atom_Å": 0.52, "the_cell's_moment_μB": 1, "moment_on_the_guest_μB": 0.01, "highest_filled_orbital": {"eV": 0.99, "percent_on_the_guest": 3}, "lowest_empty_orbital": {"eV": 1.45, "percent_on_the_guest": 0}}}}}, "structure": {"host": {"relaxed_in": "r²SCAN+rVV10", "relaxed_by": "our DFT code", "cell": {"a": 3.173, "c": 12.436}, "sites": [["Mo", "2c", "1/3", "2/3", 0.25], ["S", "4f", "1/3", "2/3", 0.6249]], "starting_structure": "a measured one from the Crystallography Open Database"}, "defect_in_r²SCAN+rVV10": {"supercell_vectors_Å": [[9.52, 0.0, 0.0], [4.76, 8.244, 0.0], [0.0, 0.0, 12.436]], "the_16_nearest_atoms_from_the_guest_by_charge_Å": {"+1": [["S", 1.7, -0.98, 0.39], ["S", -1.7, -0.97, 0.38], ["S", -0.01, 2.0, 0.34], ["S", 1.49, -0.85, -2.72], ["S", -1.52, -0.85, -2.76], ["S", -0.02, 1.89, -2.81], ["Mo", 1.6, -2.73, -1.3], ["Mo", 3.16, 0.0, -1.32], ["Mo", -1.59, -2.74, -1.31], ["Mo", -3.18, 0.0, -1.33], ["S", 0.01, -0.02, 3.45], ["Mo", 1.57, 2.79, -1.34], ["Mo", -1.57, 2.82, -1.34], ["S", -3.14, 1.85, 0.21], ["S", -0.01, -3.66, 0.23], ["S", 3.16, 1.86, 0.21]], "0, not settled": [["S", -1.51, -0.88, 1.04], ["S", 1.83, -0.81, 0.7], ["S", 0.22, 1.99, 0.7], ["S", -0.95, -0.55, -1.92], ["Mo", -2.91, 0.16, -0.71], ["Mo", -1.32, -2.61, -0.72], ["S", 1.94, -0.84, -2.4], ["S", 0.24, 2.11, -2.4], ["Mo", -1.35, 2.94, -0.84], ["Mo", 1.87, -2.65, -0.84], ["Mo", 3.44, 0.09, -0.89], ["Mo", 1.8, 2.93, -0.89], ["S", -2.93, 2.01, 0.76], ["S", 0.28, -3.56, 0.76], ["S", 0.27, 0.15, 3.91], ["S", 3.36, 1.94, 0.66]], "-1, not settled": [["S", -1.52, -0.88, 1.03], ["S", 1.82, -0.83, 0.69], ["S", 0.2, 1.99, 0.69], ["S", -0.95, -0.55, -1.9], ["Mo", -2.93, 0.17, -0.72], ["Mo", -1.33, -2.62, -0.72], ["S", 1.92, -0.87, -2.41], ["S", 0.21, 2.11, -2.41], ["Mo", -1.39, 2.94, -0.84], ["Mo", 1.86, -2.67, -0.84], ["Mo", 3.41, 0.08, -0.89], ["Mo", 1.77, 2.92, -0.89], ["S", 0.26, -3.57, 0.76], ["S", -2.96, 2.01, 0.76], ["S", 3.33, 1.93, 0.65], ["S", 0.25, 0.14, 3.9]], "-2, not settled": [["S", -1.49, -0.87, -1.09], ["S", 1.8, -0.79, -0.76], ["S", 0.21, 1.96, -0.77], ["S", -1.0, -0.58, 1.86], ["Mo", -2.94, 0.15, 0.63], ["Mo", -1.34, -2.64, 0.63], ["S", 0.24, 2.08, 2.32], ["S", 1.92, -0.84, 2.32], ["Mo", -1.36, 2.95, 0.75], ["Mo", 1.87, -2.66, 0.75], ["Mo", 1.8, 2.93, 0.79], ["Mo", 3.45, 0.09, 0.79], ["S", -2.93, 2.01, -0.84], ["S", 0.28, -3.55, -0.84], ["S", 3.36, 1.94, -0.76], ["S", 0.23, 0.16, -3.98]], "-3": [["S", -1.49, -0.84, 1.15], ["S", 1.78, -0.76, 0.82], ["S", 0.21, 1.95, 0.8], ["S", -1.04, -0.57, -1.81], ["Mo", -1.36, -2.62, -0.56], ["Mo", -2.97, 0.18, -0.57], ["S", 1.9, -0.81, -2.25], ["S", 0.22, 2.12, -2.26], ["Mo", 1.85, -2.62, -0.69], ["Mo", -1.36, 2.96, -0.7], ["Mo", 3.44, 0.13, -0.71], ["Mo", 1.8, 2.96, -0.71], ["S", 0.27, -3.52, 0.91], ["S", -2.93, 2.04, 0.9], ["S", 3.36, 1.98, 0.84], ["S", 0.23, 0.16, 4.05]]}}}, "notes": {"on all the methods": ["Charges from +2 to −4 were calculated, in a supercell of 54 atoms whose images lie 9.5 Å apart. There, at one mean-value k-point, away from Γ, VASP relaxed 126 defect structures with PBEsol, and then, with r²SCAN+rVV10, the best at each charge that the defect held. A relaxation stops, often at its first step in the second functional, once it is predicted to gain under 4 meV more in the first or 8 meV in the second (16 after its first step), and that gain is counted. One that runs out of steps may have up to 50 meV left. The size correction (after Kumagai and Oba) uses a static permittivity of 5.8 to 14.8 by axis. That correction takes the crystal as uniform, and served for the search's comparisons of sites, structures and spins in PBEsol and r²SCAN+rVV10, and for relaxation energies. For the formation energies and levels it was then replaced, in each functional and supercell, by a like correction for a Gaussian charge in a stack of dielectric slabs, one for each layer, with 0.7 Å of vacuum between them and the same overall permittivities. That includes a dipole across the nearest gap between layers, whose size was matched to the far atoms' potentials. None of the tests against measurements used the slabs. Of the structures in PBEsol, 72 began from random distortions, at charges of +1, 0, −1, −2, −3 and −4. Where PBEsol left other forms near the best there, the lowest few were relaxed in r²SCAN+rVV10 too. Last, four in PBEsol began from the best structure of a nearby charge. That stage, with its finds carried to nearby charges, lowered the first supercell's own state by 0.27 eV at +1, 0.23 eV at −2, 0.11 eV at −3 and 0.13 eV at −4. Since the first supercell's size can decide between close structures, two more of them, at a charge of 0, were relaxed in r²SCAN+rVV10 in a larger one too. No clearly lower state came of that.", "Only the nearest neighbours are listed, so longer bonds may be left out.", "Every value leaves out spin–orbit coupling, which in r²SCAN+rVV10 hardly changes the host's gap.", "The host was relaxed with its symmetry kept. On a coarser k-mesh that both codes took, VASP's gap with the supercell's PAW files differs from our DFT code's in HSE06 by +0.013 eV (+0.9%), and in DD-RSH-CAM by +0.011 eV (+0.7%).", "DD-RSH-CAM's share of exact exchange comes from the electronic permittivity in r²SCAN, and wasn't made self-consistent. Fitted to the screening in the random-phase approximation on r²SCAN's bands, its inverse range is 1.39 Å⁻¹.", "The search can still miss a lower structure. In 91 settled defects of a random sample, twelve further random starting structures at each charge that they held lowered the least energy at some Fermi level by over 0.1 eV in 11, in r²SCAN's first supercell. The median of those falls was 0.4 eV (17% of the gap), and the largest 1.9 eV. Counting unstable charges too, 27 of 424 states fell by over 0.1 eV. This record's values include no such further random structures.", "At a charge of +1, −2, −3 and −4, the stage with random starts replaced the search's earlier state, for a gain of under 0.5 eV. That earlier state didn't go on to any larger supercell or hybrid, where it could be the lower. ", "To scale any error here, 0.1 eV is 6.8% of this crystal's gap in HSE06. The tests and other runs of ours that the methods' notes cite mostly used earlier builds of the programs."], "on r²SCAN+rVV10": ["At a charge of −4, HSE06's search found another spin lower, by up to 0.28 eV. That may not have been run or counted in r²SCAN, so its energy there may be too high, and a level wrong or missing.", "Aligned by the mean electrostatic potential, HSE06's valence-band top lies 0.29 eV below r²SCAN+rVV10's, and its conduction-band bottom 0.17 eV above r²SCAN+rVV10's, whose gap is 1.02 eV with the supercell's settings. Unless it is said below, a deep level stays put while those edges move, so its depth changes by that edge's shift.", "With r²SCAN+rVV10, VASP also relaxed the states that are stable or nearly so in a larger supercell, of 114 atoms whose images lie 13.8 Å apart, and corrected them likewise. That changed their energies by +0.05 eV at +1, +0.12 eV at 0, +0.10 eV at −1, +0.04 eV at −2, −0.10 eV at −3 and −0.21 eV at −4. In that cell they and the perfect crystal were last relaxed with four k-points in place of one, which by itself changed their energies by up to 0.02 eV. But at +1 the run with four can't be used, as it didn't finish, moved the far atoms too or brought one of the defect's levels into a band. So the energy there is less sure, and takes that change from the nearest charge that has its own. The results include those changes, while the structures and the relaxation that follows a capture are the first cell's. Any other charge takes the change of the nearest one that was repeated. Counting from the valence-band top, the first cell alone gave (0/−1) at 0.43 eV; (−1/−2) at 0.95 eV; (−2/−3) at 1.40 eV. A still larger cell might move (−2/−3) and the formation energy by up to as much again, either way.", "Where one more hole or electron leaves the structure and the other spins much as they were, the number of such carriers that are taken to move with their band edge grows by at most one, and beyond the stable charges it doesn't fall. ", "At a charge of −2, with two unpaired electrons and 81% of the atoms' spin on six Mo, it has 4 S at 2.04 to 2.19 Å, where Mo had 6 S at 2.40 Å (of which 2 S are now 3.13 Å away), and lies 0.7 Å off the site. At a charge of −1, with one unpaired electron and 66% of the atoms' spin on two Mo, it has 4 S at 2.03 to 2.19 Å, where Mo had 6 S at 2.40 Å (of which 2 S are now 3.21 Å away), and lies 0.8 Å off the site. At a charge of −3, with one unpaired electron and 71% of the atoms' spin on four Mo, it has 4 S at 2.06 to 2.17 Å, where Mo had 6 S at 2.40 Å (of which 2 S are now 3.05 to 3.11 Å away), and lies 0.7 Å off the site. At a charge of 0, with two unpaired electrons and 81% of the atoms' spin on four Mo, it has 4 S at 2.03 to 2.21 Å, where Mo had 6 S at 2.40 Å (of which 2 S are now 3.20 Å away), and lies 0.8 Å off the site. At a charge of +1, with one unpaired electron and 32% of the atoms' spin on one Mo, it has 3 S at 2.00 to 2.03 Å, where Mo had 6 S at 2.40 Å (of which 3 S are now 3.22 to 3.38 Å away), and lies 1.2 Å off the site.", "At a charge of −2 the defect can capture a hole from the valence-band top, which frees 0.88 eV. The atoms then move, by 1.3 amu^½ Å in mass-weighted distance, and give 0.06 eV to phonons, so the emission peaks at 0.82 eV. They relax too little within the cell for the phonons' energy to be told from noise, but by a classical estimate the band is 0.13 eV wide at half its height at 300 K. As it came, that energy is 35 meV, for a Huang–Rhys factor of 1.7, which is only for information. The two states' parabolas cross 2.9 eV up, which is the classical barrier to capture without light. Any error in HSE06's gap passes into these energies. With so little relaxation the barrier can't be told from noise either. In our tests of an earlier version of this method in GaN, emission peaks were 0.15 to 0.9 eV too low, or 4 to 26% of its gap. This capture's relaxation rests on one k-point in the first supercell, and has no usable check on more. ", "Each layer's mean position in its plane was held, since in a supercell one defect can make whole layers slide, as it couldn't in a large crystal. The spin isn't settled, since in the first supercell, with no unpaired electrons the charge of 0 lies only about 0.03 eV higher than with two; and with three unpaired electrons the charge of −1 lies only about 0.04 eV higher than with one; and with no unpaired electrons the charge of −2 lies only about 0.04 eV higher than with two. That near the conduction-band bottom, and at so high a charge, (−2/−3) may not lie in the gap at all, given the error of the correction for the cell's size. No sure result came of the search for a distortion that traps a hole at a charge of −4, so a lower state at a charge of −3 may have been missed.", "At a charge of +2, where it isn't stable, the last carriers may be the band's own, which only so small a cell holds near the defect. The size correction reaches 2.4 eV in the first supercell, so the energy at a charge of −4 is less sure. The level (+1/0) lies inside r²SCAN's own valence band, and would leave the gap if it moved with that edge to HSE06's. The level (+1/0) lies so near the valence-band top that the charge +1 may not be stable.", "The chemical potentials rest on energies at 0 K in r²SCAN+rVV10, by our DFT code, of the elements, the host and any competing phases, each relaxed within its symmetry and searched for lower magnetic states in small cells. Those phases were picked from lists of known and predicted crystals by earlier calculations and learned potentials' estimates, so one may have been missed. Unmeasured cells that seem to be only the host with a little of the guest weren't counted."], "on HSE06": ["Our DFT code then relaxed the perfect cell and ten of the defect's structures in HSE06, on the same lattice but without dispersion forces. The perfect cell's atoms moved by up to 0.02 Å, which gained 0.14 eV, and the defect's structures were given the same moves beforehand. The valence-band top and the gap of 1.35 eV are HSE06's by our DFT code for the crystal's own cell, whose atoms were relaxed likewise, but on a k-mesh and with its symmetry kept. That narrowed the gap by 0.13 eV.", "At each structure's end our DFT code searched for a lower electronic state, with the net spin free. The atoms were held in that search, so it can miss a state that is lower only once they have moved. At a charge of +2 it found a state 0.10 eV lower, with a net moment of 0.0 μB, which isn't counted, since a carrier is in a band or a wide orbital there, which gains too much by exchange with itself in so small a cell. At a charge of −4 the state that counts is that search's, with two unpaired electrons, and lies 0.28 eV below the state with no net spin from which the search began, which is part of its gain on relaxing.", "With r²SCAN+rVV10, VASP also relaxed the states that are stable or nearly so in a larger supercell, of 114 atoms whose images lie 13.8 Å apart, and corrected them likewise. That changed their energies by +0.05 eV at +1, +0.12 eV at 0, +0.10 eV at −1, +0.04 eV at −2, −0.10 eV at −3 and −0.21 eV at −4. In that cell they and the perfect crystal were last relaxed with four k-points in place of one, which by itself changed their energies by up to 0.02 eV. But at +1 the run with four can't be used, as it didn't finish, moved the far atoms too or brought one of the defect's levels into a band. So the energy there is less sure, and takes that change from the nearest charge that has its own. HSE06 wasn't run in that cell, and its energies at those charges are given the same changes. A still larger cell might move a level by up to as much again, either way. Any other charge takes the change of the nearest one that was repeated.", "As the Fermi level rises through the gap, the defect's charge goes from 0 to −1, then −2, then −3. (0/−1) lies 0.28 eV above the valence-band top and 1.06 eV below the conduction-band bottom. (−1/−2) lies 0.70 eV above the valence-band top and 0.65 eV below the conduction-band bottom. (−2/−3) lies 1.12 eV above the valence-band top and 0.22 eV below the conduction-band bottom. No positive state was found to be stable in the gap (though the crossing (+1/0) lies only 0.23 eV inside the valence band).", "Counting from the valence-band top, the study from r²SCAN+rVV10's energies, in HSE06's gap of 1.48 eV on r²SCAN's structure, has (+1/0) at 0.00 eV; (0/−1) at 0.42 eV; (−1/−2) at 0.88 eV; (−2/−3) at 1.27 eV.", "At a charge of −2, with two unpaired electrons and 68% of the atoms' spin on four Mo, it has 4 S at 2.03 to 2.19 Å, where Mo had 6 S at 2.39 Å (of which 2 S are now 3.10 to 3.14 Å away), and lies 0.7 Å off the site. At a charge of −1, with one unpaired electron and 67% of the atoms' spin on four Mo, it has 4 S at 2.02 to 2.18 Å, where Mo had 6 S at 2.39 Å (of which 2 S are now 3.19 Å away), and lies 0.8 Å off the site. At a charge of −3, with one unpaired electron and 75% of the atoms' spin on six Mo, it has 4 S at 2.05 to 2.15 Å, where Mo had 6 S at 2.39 Å (of which 2 S are now 3.05 to 3.10 Å away), and lies 0.7 Å off the site. At a charge of 0, with two unpaired electrons and 78% of the atoms' spin on four Mo, it has 4 S at 2.02 to 2.21 Å, where Mo had 6 S at 2.39 Å (of which 2 S are now 3.19 Å away), and lies 0.8 Å off the site.", "The defect's own relaxation in HSE06 gained 0.01 eV at +2, 0.04 eV at +1, 0.02 eV at 0, 0.02 eV at −1, 0.03 eV at −2, 0.02 eV at −3 and 0.29 eV at −4.", "At a charge of −2 the defect can capture a hole from the valence-band top, which frees 0.70 eV. The atoms then move, by 1.3 amu^½ Å in mass-weighted distance, and give 0.04 eV to phonons, so the emission peaks at 0.66 eV. They relax too little within the cell for the phonons' energy to be told from noise, but by a classical estimate the band is 0.11 eV wide at half its height at 300 K. As it came, that energy is 36 meV, for a Huang–Rhys factor of 1.1, which is only for information. The two states' parabolas cross 2.7 eV up, which is the classical barrier to capture without light. Any error in HSE06's gap passes into these energies. With so little relaxation the barrier can't be told from noise either. This hybrid's light, as it's calculated here, wasn't checked against measurement. This capture's relaxation rests on one k-point in the first supercell, and has no usable check on more. ", "Each layer's mean position in its plane was held, since in a supercell one defect can make whole layers slide, as it couldn't in a large crystal. That near the conduction-band bottom, and at so high a charge, (−2/−3) may not lie in the gap at all, given the error of the correction for the cell's size. No sure result came of the search for a distortion that traps a hole at a charge of −4, so a lower state at a charge of −3 may have been missed."], "on DD-RSH-CAM": ["Our DFT code then relaxed the perfect cell and eleven of the defect's structures in DD-RSH-CAM, on the same lattice but without dispersion forces. The perfect cell's atoms moved by up to 0.02 Å, which gained 0.14 eV, and the defect's structures were given the same moves beforehand. The valence-band top and the gap of 1.38 eV are DD-RSH-CAM's by our DFT code for the crystal's own cell, whose atoms were relaxed likewise, but on a k-mesh and with its symmetry kept. That narrowed the gap by 0.11 eV. DD-RSH-CAM's share of exact exchange falls from 100% at short range to 8% at long range, which is the inverse of the crystal's electronic permittivity, and is half way between at 0.3 Å. Where a band edge is made of d levels whose shell isn't full, DD-RSH-CAM's gap can be far too wide: by 1 to 3 eV in the monoxides from MnO to NiO (Liu et al., 2020, J. Phys.: Condens. Matter 32, 015502). In our tests it is 0.7 eV too wide in TiO₂, whose shell is empty, and in LiCoO₂, whose cobalt has no moment, it is 6.5 eV where HSE06 gives 4.2.", "At each structure's end our DFT code searched for a lower electronic state, with the net spin free. The atoms were held in that search, so it can miss a state that is lower only once they have moved. At a charge of +2 it found a state 0.06 eV lower, with a net moment of 0.0 μB, which isn't counted, since a carrier is in a band or a wide orbital there, which gains too much by exchange with itself in so small a cell.", "At a charge of −4 the defect was also relaxed from the structure and spin that it has in HSE06, which gave the state that counts, whose gain on relaxing is from there.", "With r²SCAN+rVV10, VASP also relaxed the states that are stable or nearly so in a larger supercell, of 114 atoms whose images lie 13.8 Å apart, and corrected them likewise. That changed their energies by +0.05 eV at +1, +0.12 eV at 0, +0.10 eV at −1, +0.04 eV at −2, −0.10 eV at −3 and −0.21 eV at −4. In that cell they and the perfect crystal were last relaxed with four k-points in place of one, which by itself changed their energies by up to 0.02 eV. But at +1 the run with four can't be used, as it didn't finish, moved the far atoms too or brought one of the defect's levels into a band. So the energy there is less sure, and takes that change from the nearest charge that has its own. DD-RSH-CAM wasn't run in that cell, and its energies at those charges are given the same changes. A still larger cell might move a level by up to as much again, either way. Any other charge takes the change of the nearest one that was repeated.", "As the Fermi level rises through the gap, the defect's charge goes from 0 to −1, then −2, then −3. (0/−1) lies 0.31 eV above the valence-band top and 1.07 eV below the conduction-band bottom. (−1/−2) lies 0.72 eV above the valence-band top and 0.66 eV below the conduction-band bottom. (−2/−3) lies 1.15 eV above the valence-band top and 0.23 eV below the conduction-band bottom. No positive state was found to be stable in the gap (though the crossing (+1/0) lies only 0.22 eV inside the valence band).", "Counting from the valence-band top, the study from r²SCAN+rVV10's energies, in HSE06's gap of 1.5 eV, has (+1/0) at 0.00 eV; (0/−1) at 0.42 eV; (−1/−2) at 0.88 eV; (−2/−3) at 1.27 eV. That puts (+1/0) 1.48 eV, (0/−1) 1.06 eV, (−1/−2) 0.60 eV and (−2/−3) 0.20 eV below HSE06's conduction-band bottom.", "At a charge of −2, with two unpaired electrons and 68% of the atoms' spin on four Mo, it has 4 S at 2.03 to 2.19 Å, where Mo had 6 S at 2.39 Å (of which 2 S are now 3.11 to 3.15 Å away), and lies 0.7 Å off the site. At a charge of −1, with one unpaired electron and 76% of the atoms' spin on five Mo, it has 4 S at 2.02 to 2.18 Å, where Mo had 6 S at 2.39 Å (of which 2 S are now 3.19 Å away), and lies 0.8 Å off the site. At a charge of −3, with one unpaired electron and 77% of the atoms' spin on six Mo, it has 4 S at 2.05 to 2.15 Å, where Mo had 6 S at 2.39 Å (of which 2 S are now 3.05 to 3.10 Å away), and lies 0.7 Å off the site. At a charge of 0, with two unpaired electrons and 79% of the atoms' spin on four Mo, it has 4 S at 2.02 to 2.21 Å, where Mo had 6 S at 2.39 Å (of which 2 S are now 3.19 Å away), and lies 0.8 Å off the site.", "The defect's own relaxation in DD-RSH-CAM gained 0.01 eV at +2, 0.01 eV at +1, 0.01 eV at 0, 0.02 eV at −1, 0.03 eV at −2, 0.02 eV at −3 and 0.01 eV at −4.", "At a charge of −2 the defect can capture a hole from the valence-band top, which frees 0.72 eV. The atoms then move, by 1.3 amu^½ Å in mass-weighted distance, and give 0.04 eV to phonons, so the emission peaks at 0.68 eV. They relax too little within the cell for the phonons' energy to be told from noise, but by a classical estimate the band is 0.10 eV wide at half its height at 300 K. As it came, that energy is 36 meV, for a Huang–Rhys factor of 1.0, which is only for information. The two states' parabolas cross 3.1 eV up, which is the classical barrier to capture without light. Any error in DD-RSH-CAM's gap passes into these energies. With so little relaxation the barrier can't be told from noise either. This hybrid's light, as it's calculated here, wasn't checked against measurement. This capture's relaxation rests on one k-point in the first supercell, and has no usable check on more. ", "Each layer's mean position in its plane was held, since in a supercell one defect can make whole layers slide, as it couldn't in a large crystal. That near the conduction-band bottom, and at so high a charge, (−2/−3) may not lie in the gap at all, given the error of the correction for the cell's size. No sure result came of the search for a distortion that traps a hole at a charge of −4, so a lower state at a charge of −3 may have been missed."]}, "run_times": ["HSE06 single point, with a search for lower states, in our DFT code (54 atoms): 192 s on 8 vCPUs (AMD EPYC).", "HSE06 relaxation, with a search for lower states, in our DFT code, 2 runs (54 atoms): 106 to 1,098 s each on 8 vCPUs (AMD EPYC, Intel Xeon).", "HSE06 band edges of the host in our DFT code (6 atoms): 6 s on 16 vCPUs (AMD EPYC).", "HSE06 relaxation of the host's own cell in our DFT code (6 atoms): 13 s on 8 vCPUs (AMD EPYC).", "HSE06 band edges of the host in our DFT code (6 atoms): 16 s on 8 vCPUs (Intel Xeon).", "HSE06 relaxation, with a search for lower states, in our DFT code, 10 runs (54 atoms): 19 to 32 s each on one H200.", "DD-RSH-CAM single point, with a search for lower states, in our DFT code (54 atoms): 242 s on 8 vCPUs (AMD EPYC).", "DD-RSH-CAM relaxation, with a search for lower states, in our DFT code, 2 runs (54 atoms): 112 to 1,556 s each on 8 vCPUs (AMD EPYC, Intel Xeon).", "DD-RSH-CAM band edges of the host in our DFT code (6 atoms): 6 s on 16 vCPUs (AMD EPYC).", "DD-RSH-CAM relaxation of the host's own cell in our DFT code (6 atoms): 11 s on 8 vCPUs (AMD EPYC).", "DD-RSH-CAM band edges of the host in our DFT code (6 atoms): 17 s on 8 vCPUs (Intel Xeon).", "DD-RSH-CAM relaxation, with a search for lower states, in our DFT code, 11 runs (54 atoms): 25 to 51 s each on one H200.", "HSE06 single point, with a search for lower states, in our DFT code (54 atoms): 17 s on one H200.", "DD-RSH-CAM single point, with a search for lower states, in our DFT code (54 atoms): 25 s on one H200.", "HSE06 single point of a reference in our DFT code, 2 runs (1 to 2 atoms): 11 to 12 s each on 8 vCPUs (AMD EPYC).", "r²SCAN+rVV10 single point, with a search for lower states, in our DFT code, 6 runs (54 atoms): 63 to 308 s each on 8 vCPUs (AMD EPYC, Intel Xeon).", "r²SCAN+rVV10 single point of a reference in our DFT code, 2 runs (1 to 2 atoms): 4 s each on 8 vCPUs (AMD EPYC)."]}